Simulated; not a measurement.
{"formula": "C2H6KN4O4P", "space_group": "Fdd2", "property": "band gap under pressure", "method": {"name": "r²SCAN+rVV10, from cells of slightly less and more volume with the shape and atoms relaxed, at 0 K", "program": "dft", "known_error": "In our tests of r²SCAN on nine mostly stiff crystals without moments, the gap's dE/d ln V was on average 1.0 eV from the measured one and its dE/dP 7 meV per GPa, though a soft crystal's error per GPa can be many times that."}, "notes": ["The remaining notes are on the crystal's structure and ground state.", "The gap in r²SCAN+rVV10 is typically 20 to 30% too narrow, by our tests."], "caution": "Some of these results are doubtful; see the notes after them.", "values": {"gap_slope_with_pressure_meV_per_GPa": -24.8, "gap_slope_with_log_volume_eV": 0.79, "least_direct_gap_slope_with_log_volume_eV": 0.46, "hydrostatic_bulk_modulus_GPa": 31.8}, "structure": {"cell": {"a": 10.336, "b": 12.542, "c": 10.842}, "sites": [["K", "8a", 0, 0, -0.0043], ["C", "16b", 0.0821, 0.1377, 0.7138], ["P", "8a", 0, 0, 0.3133], ["O", "16b", 0.0178, 0.3607, 0.28], ["O", "16b", 0.032, 0.1003, 0.245], ["N", "16b", 0.0981, 0.2987, 0.9497], ["N", "16b", 0.1219, 0.2288, 0.6562], ["H", "16b", 0.0281, 0.2941, 0.8848], ["H", "16b", 0.0669, 0.2939, 0.679], ["H", "16b", 0.1132, 0.4796, 0.2327]], "relaxed_in": "r²SCAN+rVV10", "starting_structure": "a calculated one from the Materials Project"}, "ground_state": {"method": "r²SCAN+rVV10", "program": "dft", "energy_above_hull_meV_per_atom": 30, "band_gap_eV": 5.87, "magnetic_order": "none"}, "notes_on_the_results": {"notes": ["With 2% less and more volume (steps of 0.02 in ln V), and the shape and atoms relaxed, the pressure changes by +0.68 and −0.59 GPa, which is a bulk modulus of 31.8 GPa. Each 1% of volume changes a by 0.24%, b by 0.24% and c by 0.52%.", "The r²SCAN+rVV10 gap changes by −15 meV when squeezed and by +16 meV when stretched, so dE/d ln V is 0.79 eV and dE/dP is −24.8 meV per GPa.", "The least direct gap changes by −12 meV when squeezed and by +6 meV when stretched, so its dE/d ln V is 0.46 eV and its dE/dP is −14.5 meV per GPa. The two sides differ, so that slope is rough.", "A slope of under 1 eV in the volume is within the method's error, so even its sign is unsure."]}, "run_times": {"this_property": ["r²SCAN+rVV10 relaxation in a fixed cell, 6 runs (36 atoms, 5×5×5 k-mesh): from 23 s (4 steps) to 40 s (7 steps) on 16 vCPUs (AMD EPYC), summing to 3.1 min.", "r²SCAN+rVV10 single point with band energies, 3 runs (36 atoms, 3×3×3 k-mesh, bands at 22 k-points): 10 to 11 s each on 16 vCPUs (AMD EPYC), summing to 32 s.", "Together these used 58 vCPU-minutes."]}}